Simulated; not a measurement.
{"formula": "Bi5Al3Cl12", "space_group": "R-3c", "property": "refractive index and optical absorption", "method": {"name": "r²SCAN+rVV10 by independent particles, moved to HSE06's gap, without excitons, local fields, phonons or spin–orbit coupling", "program": "dft", "known_error": "In our tests on 54 crystals with direct gaps over 1.2 eV, it missed the refractive index measured below the gap by 3% on average, while Abbe numbers were about a quarter too high, and absorption near the edge was often only half the measured."}, "notes": ["If p, d or f levels of Bi form a band edge, spin–orbit coupling mixes them, which can brighten a weak or forbidden transition, though not one that parity forbids.", "The onsets share the error of HSE06's gap. In our tests on 56 compounds of Tl, Pb or Bi, HSE06 without spin–orbit coupling missed the measured gap by 0.5 eV on average, and was usually too wide.", "Coordinates of k are in the reciprocal axes of the conventional cell.", "The remaining notes are on the crystal's structure and ground state.", "Without spin–orbit coupling, the gap in r²SCAN+rVV10 of a compound of Pb, Bi or Po can be far wider than the real one, as it is in PbTe and Bi₂Te₃.", "With spin–orbit coupling a gap in r²SCAN+rVV10 is usually too narrow, so it needn't be nearer the real one than the gap without."], "caution": "Some of these results are doubtful; see the notes after them.", "values": {"refractive_index_at_long_wavelengths": 2.28, "electronic_permittivity": 5.2, "refractive_index_at_589_nm": 2.57, "refractive_index_at_589_nm_by_polarisation": {"across c": 2.44, "along c": 2.81}, "birefringence_at_long_wavelengths": 0.234, "birefringence_at_589_nm": 0.371, "abbe_number": null, "onset_of_direct_absorption_at_1_per_μm_eV": 2.47, "onset_above_band_gap_eV": 0.05, "onset_of_direct_absorption_at_10_per_μm_eV": 2.52, "direct_absorption_at_589_nm_per_μm": 0, "efficiency_of_an_ideal_solar_cell_0.5_μm_thick_by_direct_absorption_percent": 11.9}, "structure": {"cell": {"a": 11.74, "c": 29.871}, "sites": [["Bi", "12c", 0, 0, 0.1711], ["Bi", "18e", 0.1606, 0, 0.25], ["Al", "18e", 0.5258, 0, 0.25], ["Cl", "36f", 0.0037, 0.4235, 0.1912], ["Cl", "36f", 0.0527, 0.216, 0.4103]], "relaxed_in": "r²SCAN+rVV10", "starting_structure": "a measured one from the Crystallography Open Database"}, "ground_state": {"method": "r²SCAN+rVV10", "program": "dft", "energy_above_hull_meV_per_atom": 16, "magnetic_order": "none"}, "notes_on_the_results": {"notes": ["Every transition is moved up by 0.39 eV, which makes the least direct gap 2.47 eV, as in HSE06. The band gap in HSE06 is 2.42 eV, and without phonons nothing is absorbed between the two.", "The transition across r²SCAN+rVV10's least direct gap, at the zone-boundary point k = (0, 0.5, 1), is weak: its Kane energy 2|p|²/m is 0.03 eV, as a mean over polarisations (0.05 across c and 0.00 along c). Several states lie at each end, and the Kane energy is summed over those at one end. The first transition at that point whose mean Kane energy is 1 eV or more lies 0.54 eV higher. But absorption is strong just above that gap, so the transition across the least direct gap doesn't describe the edge.", "The polarisations' onsets lie close together: their spread, from where one reaches 1 per μm to where all do, is 0.03 eV.", "Up to 9 eV, the mean ε₂, smoothed by 0.1 eV, has 5 peaks, of which the lowest in energy and the most prominent are 2.7 at 2.6 eV, 7.7 at 3.1 eV, 6.7 at 3.8 eV and 13 at 5.1 eV.", "The mean index rises by 0.7209 from 656 to 486 nm, for an Abbe number of 2.2, which doesn't count, since the crystal absorbs at or near those wavelengths.", "Sunlight (AM1.5G) offers 7.3 mA/cm² above the band gap of 2.42 eV, of which a film 500 nm thick on a mirror, with no reflection at its front, absorbs 6.1 by direct transitions. With only the radiative loss of a perfect absorber with that gap, a film's efficiency would be 11.9%.", "Spin–orbit coupling, which is left out, narrows the least direct gap by 0.49 eV, and may move the onsets by as much. The absorption at 589 nm could then be much stronger. A solar cell's efficiency could be far from this one.", "The remaining notes are on the crystal's structure and ground state.", "The ground state's band edges weren't searched for again with spin–orbit coupling, so its gap with that may be too wide."]}, "run_times": {"this_property": ["HSE06 single point with band energies (40 atoms, 9 k-points, bands at 3 k-points): 51 s on 32 vCPUs (AMD EPYC).", "r²SCAN+rVV10 single point with independent-particle optics (40 atoms, 16 k-points, 375 bands, k·p interpolation between the k-points): 37 s on 16 vCPUs (AMD EPYC).", "r²SCAN+rVV10 single point with independent-particle optics (40 atoms, 16 k-points, 1 k-point for the optics, 74 empty bands): 43 s on 16 vCPUs (AMD EPYC).", "Together these used 49 vCPU-minutes."]}}